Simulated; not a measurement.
{"formula": "RuP2", "space_group": "Pnnm", "property": "point defect", "of": {"defect": "Se on P's site"}, "method": {"name": "HSE06 supercell at one k-point, with the atoms held where r²SCAN left them after a search in PBEsol, and corrected for its size", "program": "VASP 6.6.1, with our DFT code for the band gap and the permittivities, and pydefect 0.10.1 for the correction", "known_error": "Twenty donors' levels were 0.13 eV from measured ones on average, but the eight deeper than 0.1 eV were 0.3 off and the worst 1.2."}, "notes": ["Charges from +1 to −1 were calculated, in a supercell of 48 atoms whose images lie 9.7 Å apart. There, at one mean-value k-point, away from Γ, VASP relaxed nine defect structures with PBEsol, and then, with r²SCAN, the best at each charge that the defect held. A relaxation stops, often at its first step in the second functional, once it is predicted to gain under 4 meV more in the first or 8 meV in the second, and that gain is counted. One that runs out of steps may have up to 50 meV left. The size correction (after Kumagai and Oba) uses a static permittivity of 26 to 33 by axis.", "Only the nearest neighbours are listed, so longer bonds may be left out."], "caution": "Some of these results are doubtful; see the notes after them.", "values": {"host_band_gap_eV": 1.06, "stable_charges": [1, 0], "further_charges_may_be_stable": true, "transition_levels": [{"charges": "+1/0", "above_valence_band_eV": null, "below_conduction_band_eV": null}]}, "structure": {"cell": {"a": 5.116, "b": 5.902, "c": 2.896}, "sites": [["Ru", "2a", 0, 0, 0], ["P", "4g", 0.1628, 0.3736, 0]], "relaxed_in": "r²SCAN", "starting_structure": "a measured one from the Crystallography Open Database"}, "ground_state": {"method": "r²SCAN", "program": "our DFT code", "energy_above_hull_meV_per_atom": 0, "magnetic_order": "none"}, "notes_on_the_results": {"notes": ["VASP then ran HSE06 on three of the defect's structures and on the perfect cell, with the atoms held. Those are the states that were stable in r²SCAN or might become so, and the hybrid hasn't tested any other charge. The valence-band top is the perfect cell's highest level, moved by r²SCAN's step from its k-point to the true top, and the gap of 1.1 eV is HSE06's by our DFT code.", "As the Fermi level rises through the gap, the defect's charge goes from +1 to 0. (+1/0) isn't settled: at a charge of 0, not every starting structure settled in the search for a distortion that traps its electron. It isn't known whether the defect can turn negative.", "Counting from the valence-band top, the study from r²SCAN's energies, in the same gap, has (+1/0) not settled.", "At a charge of +1, it has 1 P at 2.33 Å and 3 Ru at 2.42 Å, where P had 1 P at 2.24 Å and 3 Ru at 2.37 Å.", "These further numbers aren't settled. By HSE06's own states, at +1, 0 and −1, (+1/0) lies 0.29 eV inside the conduction band.", "The remaining notes are on the crystal's structure and ground state.", "At its size, the gap in r²SCAN is typically 20 to 40% too narrow, by our tests, and can be under half the real one."]}, "run_times": {"this_property": ["Our DFT code, r²SCAN single point (6 atoms, 108 k-points): 4 s on 4 vCPUs (AMD EPYC).", "Our DFT code, HSE06 single point with band energies (6 atoms, 250 k-points, bands at 5 k-points): 52 s on 16 vCPUs (AMD EPYC).", "Our DFT code, r²SCAN single point with band energies (6 atoms, 250 k-points, bands at 4 k-points): 5 s on 4 vCPUs (AMD EPYC).", "Our DFT code, r²SCAN DFPT Γ-point phonons, permittivity and Born charges with their ground state (6 atoms, 270 k-points, further k-points of its own for the field's response): 18 s on 16 vCPUs (AMD EPYC).", "pydefect, finite-size charge corrections, 10 runs: 2 to 4 s each on 4 vCPUs, summing to 27 s.", "Its runs, timed or not, include those on the perfect crystal, and the semilocal search for the defect's structures."]}}